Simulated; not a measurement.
{"formula": "Sr3SF3", "space_group": "R-3", "property": "electric field gradients and quadrupole couplings", "method": {"name": "r²SCAN", "program": "dft", "known_error": "In our tests on 74 crystals, 83 quadrupole couplings of various elements lay typically 10% from the measured ones, and within 25% four times in five, though small ones can be far off."}, "notes": ["The gradients are for atoms at rest. Vzz is the tensor's principal value of largest size. A coupling is the size of eQVzz/h, for the isotope's tabulated quadrupole moment Q (Stone, IAEA, INDC(NDS)-0833, 2021).", "The remaining notes are on the crystal's structure and ground state.", "The gap in r²SCAN is typically 20 to 30% too narrow, by our tests."], "values": {"sites": {"Sr": {"Vzz_1e21_V_per_m2": 2.42, "asymmetry": 0.46, "isotope": "87Sr", "quadrupole_coupling_size_MHz": 17.8, "highest_NQR_line_MHz": 2.92}, "S": {"Vzz_1e21_V_per_m2": 0.91, "asymmetry": 0.0, "Vzz_axis": "along c", "isotope": "33S", "quadrupole_coupling_size_MHz": 1.53, "highest_NQR_line_MHz": 0.765}, "F": {"Vzz_1e21_V_per_m2": -0.8, "asymmetry": 0.15}}}, "structure": {"cell": {"a": 7.192, "c": 20.649}, "sites": [["Sr", "18f", -0.0002, 0.3307, 0.4142], ["S", "6c", 0, 0, 0.1666], ["F", "18f", -0.0006, 0.3344, 0.6268]], "relaxed_in": "r²SCAN", "starting_structure": "a calculated one from the Alexandria database"}, "ground_state": {"method": "r²SCAN", "program": "dft", "energy_above_hull_meV_per_atom": 60, "magnetic_order": "none"}, "notes_on_the_results": {"notes": ["By Löwdin's projections, S's p orbital along the axis of Vzz holds 1.61 electrons, and the two across it 1.62 each on average. These counts move charge from anions to cations, so they compare only between sites with like neighbours, and to about 0.03 electron. In our tests an imbalance of under 0.2 electron followed the gradient poorly."]}, "run_times": {"this_property": ["r²SCAN single point with electric field gradients (14 atoms, 162 k-points): 16 s on 4 vCPUs (AMD EPYC).", "r²SCAN single point (14 atoms, 162 k-points): 23 s on 4 vCPUs (AMD EPYC).", "Together these used 2.6 vCPU-minutes."]}}